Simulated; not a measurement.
{"formula": "Cd4As2I3", "space_group": "Pa-3", "property": "relaxed structure and ground state", "method": {"name": "r²SCAN+rVV10", "program": "dft", "spin_orbit_shift_from": {"band gap": "r²SCAN+rVV10+SOC", "formation energy": "r²SCAN+rVV10+SOC"}, "in_general": "The crystal is relaxed with density functional theory in a plane-wave PAW code, using r²SCAN+rVV10, with spin. That is r²SCAN, a meta-GGA functional, with the nonlocal rVV10 term for dispersion forces. DFT starts from a learned potential's guess (PET-MAD or PET-OMat) where that lies near the starting structure, and from the starting structure too where the guess goes far. A few collinear magnetic orders are tried wherever a moment survives, and the relaxation keeps the starting symmetry unless such an order lowers it. All this is at 0 K, for perfectly ordered crystals, without zero-point energy, spin–orbit coupling or a Hubbard U."}, "structure": {"cell": {"a": 13.018}, "sites": [["Cd", "8c", 0.2174, 0.2174, 0.2174], ["Cd", "24d", 0.0003, 0.244, 0.5332], ["As", "8c", 0.1029, 0.1029, 0.1029], ["As", "8c", 0.4465, 0.4465, 0.4465], ["I", "24d", 0.0619, 0.7427, 0.6879]], "relaxed_in": "r²SCAN+rVV10", "starting_structure": "a measured one from the Crystallography Open Database", "before_relaxation": {"space_group": "Pa-3", "cell": {"a": 12.993}, "sites": [["Cd", "8c", 0.2176, 0.2176, 0.2176], ["Cd", "24d", 0.0048, 0.2417, 0.5341], ["As", "8c", 0.1033, 0.1033, 0.1033], ["As", "8c", 0.4467, 0.4467, 0.4467], ["I", "24d", 0.0631, 0.7433, 0.6862]]}}, "values": {"volume_Å3_per_atom": 30.64, "density_g_per_cm3": 5.9, "formation_energy_eV_per_atom": -0.448, "cohesive_energy_eV_per_atom": 2.2, "band_gap_eV": 1.82, "least_direct_gap_eV": 1.85, "formation_energy_with_spin_orbit_eV_per_atom": -0.44, "band_gap_with_spin_orbit_eV": 1.78, "magnetic_order": "none"}, "measured": ["Measured at an unlisted temperature: a = 12.993 Å (Gallay et al., Acta Crystallographica B, 1975; COD 1001624). The relaxed volume is 0.6% larger. In the measured cell, the relaxed fractional coordinates put every atom within 0.07 Å of its measured place."], "notes_on_the_results": {"notes": ["Relaxed Cd₄As₂I₃: space group Pa-3, 72 atoms in the primitive cell, 30.64 Å³ per atom, 5.90 g/cm³", "Neighbours: Cd1 has 1 As at 2.58 Å and 3 I at 2.94 Å [CdAsI₃, with angles of 89 and 126°]. Cd2 has 2 As at 2.56 and 2.59 Å (148° apart) and 4 I at 2.99 to 3.72 Å. As1 has 4 Cd (3 at 2.56 and 1 at 2.58 Å). As2 has 1 As at 2.41 Å and 3 Cd at 2.59 Å. I has 5 Cd at 2.94 to 3.72 Å. The shortest Cd–Cd distance is 3.74 Å.", "Formation energy: −0.448 eV per atom, from hcp Cd (space group P6_3/mmc), grey As (space group R-3m) and solid I₂ (space group Cmce).", "Magnetism: no moments survive from a start with parallel spins.", "Band gap (r²SCAN+rVV10): 1.82 eV, indirect, from a point near k = (0.33, 0, 0) to Γ. At their nearest, the two edges' k-points lie 0.16 Å⁻¹ apart. The least direct gap is 1.85 eV, at Γ. Here k is in the reciprocal axes of the conventional cell.", "Band gap in r²SCAN+rVV10, with spin–orbit coupling: 1.78 eV, against 1.82 eV without it. With it the least direct gap is 1.81 eV.", "In r²SCAN+rVV10 the coupling raises the formation energy by 0.008 eV per atom, to −0.440."]}, "run_times": {"this_calculation": ["The learned potential PET-MAD, first guess at the structure, which DFT may not use (72 atoms): 12 s on 4 vCPUs (Intel Xeon).", "r²SCAN+rVV10 single point, 3 runs (72 atoms): from 18 s (4 k-points) to 61 s (4 k-points, spin-polarised) on 16 vCPUs, summing to 1.9 min.", "r²SCAN+rVV10 relaxation (72 atoms, 4 k-points, 6 steps): 45 s on 16 vCPUs (AMD EPYC).", "r²SCAN+rVV10 single point with band energies, 2 runs (72 atoms, 4 k-points): 40 s (bands at 7 k-points) and 76 s (bands at 25 k-points) on 16 vCPUs (AMD EPYC).", "r²SCAN+rVV10+SOC single point with band energies (72 atoms, 4 k-points, bands at 6 k-points): 3.1 min on 16 vCPUs (AMD EPYC).", "Together these used 2.1 vCPU-hours."]}}